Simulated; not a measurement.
{"formula": "Rb2Y2TeS3", "space_group": "P3m1", "property": "spin–orbit splittings at the band edges", "method": {"name": "r²SCAN with spin–orbit coupling", "program": "dft", "known_error": "In our tests on 11 semiconductors with no atom heavier than tellurium, r²SCAN's split-off energies were typically 5% under the measured ones (in Carrier and Wei, arXiv:cond-mat/0403409), while its gaps are usually too narrow, and its spin splittings have had only one test against measurement (Sakano et al., arXiv:1205.3005)."}, "notes": ["The bands, and so the gap, were made self-consistent with spin–orbit coupling, with no atom moved.", "The remaining notes are on the crystal's structure and ground state.", "The gap in r²SCAN+rVV10 is typically 20 to 30% too narrow, by our tests.", "With spin–orbit coupling a gap in r²SCAN+rVV10 is usually too narrow, so it needn't be nearer the real one than the gap without."], "values": {"r²SCAN_gap_without_the_coupling_eV": 1.33, "r²SCAN_gap_with_the_coupling_eV": 1.09, "valence_top_at": "Γ", "conduction_bottom_at": "M", "valence_spin_splitting_meV": 0, "valence_spin_splitting_coefficient_α_eV_Å": "under 0.05", "conduction_spin_splitting_meV": 0, "conduction_spin_splitting_coefficient_α_eV_Å": "under 0.05"}, "structure": {"cell": {"a": 4.139, "c": 15.72}, "sites": [["Rb", "1a", 0, 0, 0], ["Rb", "1b", "1/3", "2/3", 0.4771], ["Y", "1c", "2/3", "1/3", 0.2385], ["Y", "1c", "2/3", "1/3", 0.7625], ["Te", "1a", 0, 0, 0.6433], ["S", "1a", 0, 0, 0.33], ["S", "1b", "1/3", "2/3", 0.1468], ["S", "1b", "1/3", "2/3", 0.8523]], "relaxed_in": "r²SCAN+rVV10", "starting_structure": "a calculated one from the Open Quantum Materials Database"}, "ground_state": {"method": "r²SCAN+rVV10", "program": "dft", "energy_above_hull_meV_per_atom": 30, "magnetic_order": "none"}, "notes_on_the_results": {"notes": ["Without the coupling, neither edge is a threefold level that lies clear of the other bands, so no split-off energy is given.", "Spins at the valence edge: the band's two branches lie within 1 meV of each other. Near Γ they have no splitting that is linear in k, or one with a coefficient under 0.05 eV Å.", "Spins at the conduction edge: the band's two branches lie within 1 meV of each other. Near M they have no splitting that is linear in k, or one with a coefficient under 0.05 eV Å. The fit gives about 0.035, which is too small to be resolved here."]}, "run_times": {"this_property": ["r²SCAN single point, 2 runs (8 atoms): 14 s (72 k-points) and 21 s (225 k-points) on 4 vCPUs (Intel Xeon).", "r²SCAN single point with band energies, 2 runs (8 atoms, 72 k-points): 17 s (bands at 11 k-points) and 24 s (bands at 59 k-points) on 4 vCPUs (Intel Xeon).", "r²SCAN+SOC single point with band energies (8 atoms, 72 k-points, with a search for the band edges over many further k-points): 23 s on 16 vCPUs (Intel Xeon).", "Together these used 11 vCPU-minutes."]}}